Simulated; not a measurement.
{"formula": "Y2RuIrAl", "space_group": "Imm2", "property": "relaxed structure and formation energy", "method": {"name": "r²SCAN", "program": "dft", "known_error": "On alloys and other crystals with few anions or none in our tests, it missed measured formation enthalpies by 0.05 eV per atom and volumes by 1.5% on average. Its competing phases and elements may have used one too. Put on one zero, their energies agreed within 0.13 meV per atom in nine of ten, but about one magnetic run in fifty ended in another state."}, "notes": ["A learned potential took the relaxation's first steps, and DFT finished it. No distortion of lower symmetry was looked for, except any that an order of spins or orbitals brings, so the crystal may be unstable against one.", "The values with spin–orbit coupling rest on a further run, with no atom moved. All the others leave it out.", "The hull is built from a list of measured and predicted phases of these elements, in the same method. Most of those were relaxed by a learned potential and then loosely by DFT, which in a few left the potential's cell as it was.", "In our tests the cohesive energies of 22 transition metals missed by 0.4 eV per atom on average, and a compound carries its elements' errors in proportion.", "The states at the Fermi level are averaged over about 0.1 eV.", "Our list of phases has no other structure of this formula, so none was compared."], "structure": {"cell": {"a": 4.007, "b": 8.531, "c": 5.866}, "sites": [["Y", "4d", 0, 0.2985, 0], ["Ru", "2a", 0, 0, 0.2663], ["Ir", "2a", 0, 0, 0.7384], ["Al", "2b", 0, 0.5, 0.5048]], "relaxed_in": "r²SCAN", "before_relaxation": {"source": "a calculated one from the Open Quantum Materials Database", "space_group": "Imm2", "cell": {"a": 4.038, "b": 8.574, "c": 5.873}, "sites": [["Y", "4d", 0, 0.2977, 0], ["Ru", "2a", 0, 0, 0.2672], ["Ir", "2a", 0, 0, 0.7369], ["Al", "2b", 0, 0.5, 0.5042]]}}, "values": {"formation_energy_eV_per_atom": -0.767, "energy_above_hull_meV_per_atom": 0, "cohesive_energy_eV_per_atom": 5.82, "band_gap_eV": 0.0, "states_at_fermi_level_per_eV_per_atom": 0.47, "unenhanced_sommerfeld_coefficient_mJ_per_K2_per_mol_of_atoms": 1.12, "density_g_per_cm3": 8.25, "volume_Å3_per_atom": 20.05, "magnetic_order": "none", "formation_energy_with_spin_orbit_eV_per_atom": -0.761, "band_gap_with_spin_orbit_eV": 0.0, "states_at_fermi_level_with_spin_orbit_per_eV_per_atom": 0.47, "dimensions_of_bonding": 3, "is_polar": true, "nearest_neighbours_Å": {"Ru–Al": 2.52, "Ir–Al": 2.54, "Y–Ir": 2.97}, "neighbours": {"Y": "3 Ir (1 at 2.97 and 2 at 2.99 Å), 3 Ru (2 at 2.97 and 1 at 2.99 Å), 4 Al (2 at 3.24, 1 at 3.38 and 1 at 3.42 Å) and 5 Y (1 at 3.44 and 4 at 3.65 Å)", "Ru": "2 Al at 2.52 Å, 2 Ir at 2.77 and 3.10 Å and 6 Y (4 at 2.97 and 2 at 2.99 Å)", "Ir": "2 Al at 2.54 Å, 2 Ru at 2.77 and 3.10 Å and 6 Y (2 at 2.97 and 4 at 2.99 Å)", "Al": "2 Ru at 2.52 Å, 2 Ir at 2.54 Å and 8 Y (4 at 3.24, 2 at 3.38 and 2 at 3.42 Å) [distorted icosahedron]"}, "lowest_mixture_of_other_formulas": [{"formula": "Y5Ir3", "space_group": "P4/ncc", "share_of_atoms": 0.533, "formation_energy_eV_per_atom": -0.832, "structure_is_from": "the Materials Project"}, {"formula": "RuAl", "space_group": "Pm-3m", "share_of_atoms": 0.28, "formation_energy_eV_per_atom": -0.712, "structure_is_from": "the Materials Project"}, {"formula": "Y6Ru5Al7", "space_group": "P6_3/mcm", "share_of_atoms": 0.12, "formation_energy_eV_per_atom": -0.647, "structure_is_by_analogy": true}, {"formula": "Y2Ru2Al", "space_group": "Immm", "share_of_atoms": 0.067, "formation_energy_eV_per_atom": -0.506, "structure_is_from": "OQMD"}], "energy_above_that_mixture_meV_per_atom": -13}, "notes_on_the_results": {"notes": ["The formation energy is relative to hcp Y (ferromagnetic in r²SCAN, unlike the real metal; the moments lower it by about 40 meV per atom), hcp Ru, fcc Ir and fcc Al.", "No lower state came from starting with parallel or opposed spins."]}, "run_times": {"relaxation_and_ground_state": ["The learned potential PET-MAD, first guess at the structure, which DFT may not use (5 atoms): 20 s on 4 vCPUs (AMD EPYC).", "r²SCAN single point, 8 runs: from 7 s (5 atoms, 288 k-points, light settings) to 32 s (10 atoms, 144 k-points, spin-polarised, light settings) on 4 vCPUs (AMD EPYC), summing to 2.3 min.", "r²SCAN single point, 3 runs (10 atoms, spin-polarised, light settings): from 15 s to 18 s (both of those: 180 k-points) on 16 vCPUs (AMD EPYC), summing to 49 s.", "r²SCAN relaxation (5 atoms, 576 k-points, 6 steps): 16 s on 16 vCPUs (AMD EPYC).", "r²SCAN single point with band energies (5 atoms, 576 k-points, bands at 331 k-points): 27 s on 4 vCPUs (AMD EPYC).", "r²SCAN single point with density of states (5 atoms, 256 k-points, 2,048-point k-mesh for the density of states): 16 s on 4 vCPUs (AMD EPYC).", "r²SCAN+SOC single point with density of states (5 atoms, 256 k-points, 2,048-point k-mesh for the density of states): 22 s on 16 vCPUs (AMD EPYC).", "Together these used 36 vCPU-minutes."]}}